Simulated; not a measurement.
{"formula": "GeTe", "space_group": "R3m", "property": "spontaneous polarisation and its reversal", "method": {"name": "r²SCAN+rVV10, with a search for a non-polar structure from which the Berry phase could be followed, at 0 K", "program": "The DFT code, with our own scripts for that search"}, "notes": ["The reference was relaxed with its symmetry held, and is given with its own axes, origin and order of sites.", "The values leave out spin–orbit coupling.", "The remaining notes are on the crystal's structure and ground state.", "A real form can lie above another if it is made at high pressure or temperature. DFT can also misrank two forms, as r²SCAN puts rutile above anatase, and hcp Co above bcc.", "Without spin–orbit coupling, a narrow gap in r²SCAN+rVV10 of a compound of Sb, Te, Hg or Tl can be too wide as well as too narrow."], "caution": "Some of these results are doubtful; see the notes after them.", "structure": {"cell": {"a": 4.172, "c": 10.811}, "sites": [["Ge", "3a", 0, 0, 0], ["Te", "3a", 0, 0, 0.4677]], "relaxed_in": "r²SCAN+rVV10", "starting_structure": "a calculated one from the Materials Project"}, "values": {"spontaneous_polarisation_μC_per_cm2": null, "switching_barrier_upper_bound_meV_per_atom": null, "polar_well_depth_upper_bound_meV_per_atom": 25.3, "ideal_switching_field_upper_bound_MV_per_cm": null, "reference_energy_above_the_crystal_meV_per_atom": 25.3, "reference_structure": {"space_group": "Fm-3m", "cell": {"a": 5.944}, "sites": [["Ge", "4a", 0, 0, 0], ["Te", "4b", 0.5, 0.5, 0.5]]}}, "ground_state": {"method": "r²SCAN+rVV10", "program": "dft", "energy_above_hull_meV_per_atom": 24, "magnetic_order": "none"}, "notes_on_the_results": {"notes": ["No polarisation or barrier is given. The reference is a non-polar structure halfway to the reversed crystal, but it has no gap, or one under 0.15 eV, in r²SCAN+rVV10 (whose gaps are usually too narrow). Routes that move the atoms far, as a large turn of a group does, or that shear the cell much, as sliding layers do, aren't tried.", "The remaining notes are on the crystal's structure and ground state.", "The crystal lies 24 meV per atom above another structure of this formula, one from Alexandria in space group R-3m, whose strongest bonds, judged by their lengths, form layers."], "on_the_method": {"known_error": "In our tests on eight crystals a second program repeated the reference's energy within about 4 meV per atom, but those references all had sound paths to their crystals, and lay less than 200 meV per atom above them."}}, "run_times": {"this_property": ["r²SCAN+rVV10 relaxation (2 atoms, 7×7×7 k-mesh, 8 steps): 29 s on 4 vCPUs (AMD EPYC).", "r²SCAN+rVV10 single point (2 atoms, 9×9×9 k-mesh): 3 s on 4 vCPUs (AMD EPYC).", "r²SCAN+rVV10 single point with band energies, 6 runs (2 atoms, 432 k-points): from 3 s (bands at 18 k-points) to 7 s (bands at 97 k-points) on 4 vCPUs, summing to 26 s.", "Together these used 3.9 vCPU-minutes."]}}